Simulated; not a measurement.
{"formula": "Rb4CuGe2O7", "space_group": "P-1", "property": "magnetic ground state among collinear orders", "method": {"name": "r²SCAN+U (U = 3 eV on Cu)", "program": "dft", "known_error": "It can choose the wrong order, or give one to a crystal that really has none, and on three antiferromagnets of divalent Cu in our tests, r²SCAN with a U made the strongest coupling 1.3 to 1.9 times the measured one. Its competing phases and elements may have used any of our builds. Put on one zero, their energies agreed within 0.13 meV per atom in nine of ten, but about one magnetic run in fifty ended in another state."}, "notes": ["The moments are spins alone, and a site's is that within a sphere whose radius is about 0.4 of its atom's shortest bond.", "A label such as O2 counts that element's sites, in the structure's order.", "In our tests on ten oxides and oxychlorides of divalent Cu, the gap in r²SCAN with a U missed measured ones by 0.4 eV on average, and was from 1.0 too narrow to 0.4 too wide."], "caution": "Some of these results are doubtful; see the notes after them.", "structure": {"cell": {"a": 6.35, "b": 7.26, "c": 7.279, "alpha": 114.88, "beta": 107.02, "gamma": 99.11}, "sites": [["Rb", "2i", 0.1888, 0.7772, 0.4207], ["Rb", "2i", 0.4452, 0.7252, 0.9536], ["Cu", "1a", 0, 0, 0], ["Ge", "2i", 0.271, 0.2697, 0.4236], ["O", "1h", 0.5, 0.5, 0.5], ["O", "2i", -0.0031, 0.7405, 0.7505], ["O", "2i", 0.2864, 0.2612, 0.6589], ["O", "2i", 0.3025, 0.0456, 0.2181]], "relaxed_in": "r²SCAN+U (U = 3 eV on Cu)", "starting_structure": "a calculated one from the Open Quantum Materials Database"}, "values": {"magnetic_order": "antiferromagnetic", "kind_of_order_is_decided_in_this_method": true, "net_moment_μB_per_formula_unit": 0.0, "site_moments_μB": {"Cu": [0.64, -0.64], "O2": [0.08, -0.08], "O4": [0.08, -0.08]}, "list_of_orders": [{"order": "the ground state's order (spins opposed in none of the Cu–Cu pairs at 6.35 Å, none at 7.26 Å and all at 7.28 Å)", "energy_meV_per_magnetic_atom": -0.6}, {"order": "spins opposed in none of the Cu–Cu pairs at 6.35 Å, all at 7.26 Å and none at 7.28 Å", "energy_meV_per_magnetic_atom": -0.6}, {"order": "spins opposed in all of the Cu–Cu pairs at 6.35 Å, none at 7.26 Å and all at 7.28 Å", "energy_meV_per_magnetic_atom": -0.6}, {"order": "spins opposed in all of the Cu–Cu pairs at 6.35 Å, all at 7.26 Å and none at 7.28 Å", "energy_meV_per_magnetic_atom": -0.5}, {"order": "parallel spins", "energy_meV_per_magnetic_atom": 0}]}, "ground_state": {"method": "r²SCAN+U", "program": "dft", "energy_above_hull_meV_per_atom": 17}, "notes_on_the_results": {"notes": ["By their coarse meshes of k-points, the list's energies can be several meV off.", "The lowest orders that were compared lie within 1 meV per magnetic atom of each other, so in this method the crystal would order only below about 10 K, if at all, unless other pairs of spins couple more strongly.", "Spins are parallel out to 7.26 Å, and opposed in all of the Cu–Cu pairs at 7.28 Å and in all at 7.74 Å. The spins form alternating (001) layers, 6.0 Å apart. With its spins parallel, the net moment is 1.00 μB per formula unit, which counts the spin outside the spheres too.", "This is the lowest state found from nine collinear starts. The list's distances and energies, per Cu, are from rougher runs with fewer k-points, on the structure relaxed from parallel spins. With the full k-points, and relaxed only where that promised a gain, this state lies 0.6 meV per Cu below parallel spins. Relaxing this order promised next to no gain, so its structure is the one to which the parallel start relaxed. The list leaves out further states, from −0.1 up.", "The electrons with a U may settle in several states, and this is the lowest that a search found in this cell."]}}